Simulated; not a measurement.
{"formula": "SrSO4", "space_group": "Pnma", "property": "the elastic constants, and the bulk, shear and Young's moduli", "method": {"name": "small strains, starting from the crystal as relaxed in PBE", "program": "our DFT code", "run_in": "PBE", "as_run": ["Our DFT code strained the relaxed crystal, in PBE."], "in_general": "The cell is strained slightly along each independent direction, its atoms are relaxed, and the elastic constants are read from the stresses, in the ground state's own method and magnetic order. The moduli are Hill's means for a dense polycrystal at 0 K. They say how a perfect crystal gives at first, and nothing of when it yields or breaks. Our DFT code, VASP or ABINIT gives the forces and stresses, and our own scripts fit the constants to them. Outside our DFT code they also relax the atoms, and they correct VASP's stress for its cutoff."}, "notes": ["Our DFT code strained the relaxed crystal, in PBE."], "caution": "Some of these results are doubtful; see the notes after them.", "values": {"bulk_modulus_in_GPa": null, "shear_modulus_in_GPa": null, "Young's_modulus_in_GPa": null}, "structure": {"cell": {"a": 8.458, "b": 5.463, "c": 6.973}, "sites": [["Sr", "4c", 0.1848, 0.25, 0.1572], ["S", "4c", 0.0607, 0.25, 0.6829], ["O", "4c", 0.1915, 0.25, 0.5396], ["O", "4c", 0.4029, 0.25, 0.9081], ["O", "8d", 0.0768, 0.0268, 0.8088]], "relaxed_in": "PBE", "starting_structure": "a measured one from the Crystallography Open Database"}, "notes_on_the_results": {"notes": ["Stiffness: a strain of about 1% moves atoms by up to 0.25 Å, too far for the stresses to be taken as linear in it, so there are no reliable elastic constants. The crystal is very soft along that motion, or unstable. Atoms of the site O2 move furthest, one of them roughly along [02−1], under the strain ε₁ = +1%, ε₄ = +1.5% (x along a and y in the plane of a and b).", "A linear fit to the stresses all the same gives, in GPa, C₁₁ = 90.9, C₁₂ = 29.5, C₁₃ = 39.0, C₂₂ = 79.4, C₂₃ = 35.6, C₃₃ = 99.6, C₄₄ = 8.8, C₅₅ = 33.8, C₆₆ = 16.3 (atoms relaxed under strains of about 1%, x along a and y in the plane of a and b). Hill's mean of those gives a bulk modulus of 52.7 GPa and a shear modulus of 20.4 GPa. These numbers may be far off, and don't count as results."]}, "run_times": {"this_calculation": ["Our DFT code, PBE relaxation in a fixed cell for the elastic constants, 6 runs (24 atoms, 72 k-points): from 24 s (7 steps) to 92 s (20 steps) on 16 vCPUs, summing to 4.0 min."]}}